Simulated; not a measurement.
{"formula": "Ca2CoIr3Ge4", "space_group": "P-4m2", "property": "Bader charges", "method": {"name": "r²SCAN, with Bader's analysis of the density", "program": "our DFT code", "known_error": "In our tests on over 100 crystals, our DFT code's and VASP's mean charges of an element differed by 0.01 e in the median, and by about 0.3 e at most, in perchlorates, where our DFT code's match a calculation with all the electrons."}, "notes": ["Sites are numbered by element in the order of the structure's list, and are given only where an element's atoms differ by 0.05 e or more.", "A Bader charge is not an oxidation state: in a salt it's usually smaller, and in an alloy it also counts how the atoms share the space.", "Our own script averages the atoms' charges, and gives any maximum of the density on a bond between two like atoms of a non-metal or metalloid to those atoms.", "Electrons between the atoms, as in an electride, count as an atom's unless the density has a maximum there.", "The values leave out spin–orbit coupling.", "The remaining notes are on the crystal's structure and ground state.", "r²SCAN puts the magnetic metals Cr, Fe and Co too low in energy beside many of their compounds, so one that has been made can seem unstable, most of all where that element is among its competing phases."], "caution": "The crystal's structure or ground state is in some doubt; see the notes after the results.", "values": {"mean_charges_e": {"Ca": 1.44, "Co": -0.07, "Ir": -1.25, "Ge": 0.23}, "charges_of_unlike_sites_e": {"Ir1": -1.09, "Ir2": -1.32, "Ge1": 0.44, "Ge2": 0.45, "Ge3": 0.02}, "mean_basin_volumes_Å3": {"Ca": 13.0, "Co": 14.4, "Ir": 24.1, "Ge": 15.8}}, "structure": {"cell": {"a": 4.148, "c": 10.222}, "sites": [["Ca", "2g", 0, 0.5, 0.2451], ["Co", "1a", 0, 0, 0], ["Ir", "1b", 0.5, 0.5, 0], ["Ir", "2g", 0, 0.5, 0.6319], ["Ge", "1c", 0.5, 0.5, 0.5], ["Ge", "1d", 0, 0, 0.5], ["Ge", "2g", 0, 0.5, 0.8755]], "relaxed_in": "r²SCAN", "starting_structure": "a calculated one from the Alexandria database"}, "ground_state": {"method": "r²SCAN", "program": "our DFT code", "energy_above_hull_meV_per_atom": 68, "magnetic_order": "antiferromagnetic"}, "notes_on_the_results": {"notes": ["The remaining notes are on the crystal's structure and ground state.", "Only some starts reach its moments, and DFT often gives such a metal moments that the real one lacks, so this one's may not be real.", "In its magnetic order, a distortion strains the crystal by up to 0.3% and shifts atoms by up to 0.01 Å, which is averaged out in the structure that is given."]}, "run_times": {"this_property": ["Our DFT code, r²SCAN single point with Bader charges (20 atoms, 288 k-points, spin-polarised): 3.2 min on 16 vCPUs (AMD EPYC)."]}}